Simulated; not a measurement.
{"formula": "BiGa2AlSe6", "space_group": "C2/c", "property": "orbital make-up of the electronic states", "method": {"name": "r²SCAN+rVV10, with Löwdin's projections of the states", "program": "our DFT code", "known_error": "In our tests on 61 crystals, our DFT code and VASP agreed within 0.05 eV on a centre and 1 point on a share nine times in ten, but another choice of orbitals often changes a share by 10 to 60% of itself, and typically moves a centre by 0.1 eV, or by 0.3 for an early metal's d and 0.7 for a metal's p."}, "notes": ["Our DFT code projects the states on free atoms' orbitals, made orthogonal by Löwdin's method, and our own script averages over energy, so counts and shares are approximate.", "A shell's centre is the mean energy of the middle 80% of its filled states, over all its element's atoms, and its marks are the means around their 10% and 90% points. Its count includes its share of the bonds, so a formally empty shell has one too.", "Energies are from the valence-band top, and states are counted down to −17 eV. A shell may have gaps between its marks, so its centre is a mean and needn't be a level. Weight in a distant band can pull a mark far out, and the centre too.", "The shares of the highest filled and the lowest empty state are means over any states that are degenerate with them. Those within 0.3 eV can differ, since a flatter band nearby can outweigh that state.", "The rest of the states lies in shells that aren't named, such as most elements' outer s, or in no orbital, as between the atoms.", "These states are calculated without spin–orbit coupling, which would split Bi 6p and Se 4p.", "The remaining notes are on the crystal's structure and ground state.", "Without spin–orbit coupling, the gap in r²SCAN+rVV10 of a compound of Pb, Bi or Po can be far wider than the real one, as it is in PbTe and Bi₂Te₃.", "With spin–orbit coupling a gap in r²SCAN+rVV10 is usually too narrow, so it needn't be nearer the real one than the gap without."], "caution": "The crystal's structure or ground state is in some doubt; see the notes after the results.", "values": {"filled_shells": {"Bi 6s": {"electrons_per_atom": 2.0, "centre_eV": -9.75, "lower_mark_eV": -13.2, "upper_mark_eV": -3.3}, "Bi 6p": {"electrons_per_atom": 2.3, "centre_eV": null, "lower_mark_eV": null, "upper_mark_eV": -1.4}, "Ga 4s": {"electrons_per_atom": 1.0, "centre_eV": -7.03, "lower_mark_eV": -13.6, "upper_mark_eV": -4.0}, "Ga 4p": {"electrons_per_atom": 1.7, "centre_eV": null, "lower_mark_eV": null, "upper_mark_eV": -1.7}, "Al 3p": {"electrons_per_atom": 1.7, "centre_eV": null, "lower_mark_eV": null, "upper_mark_eV": -1.4}, "Se 4p": {"electrons_per_atom": 4.5, "centre_eV": -2.17, "lower_mark_eV": -5.1, "upper_mark_eV": -0.5}}, "shares_within_0.3_eV_of_the_valence_band_top_percent": {"Se 4p": 87, "Bi 6s": 7, "Ga 4p": 2, "Bi 6p": 1, "Al 3p": 1, "Ga 4s": 1, "the rest": 3}, "shares_within_0.3_eV_of_the_conduction_band_bottom_percent": {"Se 4p": 31, "Ga 4s": 25, "Bi 6p": 20, "Al 3p": 7, "Ga 4p": 4, "the rest": 12}, "shares_of_the_highest_filled_state_percent": {"Se 4p": 89, "Bi 6s": 6, "Ga 4p": 1, "Bi 6p": 1, "Al 3p": 1, "the rest": 3}, "shares_of_the_lowest_empty_state_percent": {"Se 4p": 26, "Ga 4s": 24, "Bi 6p": 23, "Al 3p": 10, "Ga 4p": 3, "the rest": 13}}, "structure": {"cell": {"a": 13.702, "b": 13.031, "c": 6.936, "beta": 113.03}, "sites": [["Bi", "4e", 0, 0.0886, 0.25], ["Ga", "8f", 0.0728, 0.4115, 0.1234], ["Al", "4e", 0, 0.8216, 0.25], ["Se", "8f", 0.1229, 0.4275, 0.5077], ["Se", "8f", 0.1279, 0.2489, 0.0686], ["Se", "8f", 0.128, 0.0672, 0.6964]], "relaxed_in": "r²SCAN+rVV10", "starting_structure": "a calculated one from the Alexandria database"}, "ground_state": {"method": "r²SCAN+rVV10", "program": "our DFT code", "energy_above_hull_meV_per_atom": 65, "magnetic_order": "none"}, "notes_on_the_results": {"notes": ["Part of Bi 6p lies far down, among the s bands, which pull its lower mark down to −9.5 eV, and can pull its centre too, which comes out at −3.22 eV, so neither is given as a value.", "Part of Ga 4p lies far down, among the s bands, which pull its lower mark down to −13.0 eV, and can pull its centre too, which comes out at −5.73 eV, so neither is given as a value.", "Part of Al 3p lies far down, among the s bands, which pull its lower mark down to −12.8 eV, and can pull its centre too, which comes out at −5.94 eV, so neither is given as a value.", "The remaining notes are on the crystal's structure and ground state.", "The ground state's band edges weren't searched for again with spin–orbit coupling, so its gap with that may be too wide."]}, "run_times": {"this_property": ["Our DFT code, r²SCAN+rVV10 single point with density of states (20 atoms, 36 k-points, 324-point k-mesh for the density of states): 71 s on 16 vCPUs (AMD EPYC)."]}}